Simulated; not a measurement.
{"film": "Ir", "face": "Ir(111)", "precursor": "Ir(CH2CHCH2)(CO)3", "co_reactants": ["N2O"], "about": "A calculated cycle of thermal atomic layer deposition (ALD), in growth on one face of the film itself, so it says nothing of nucleation on another material. Its values are calculated, and use a measurement only where they say so. The precursor and the process may never have been tried, and volatility wasn't calculated. * marks an adsorbed species, (g) a gas and (s) a solid. Formulas show which atoms are joined, and no multiple bonds.", "caveat": "In rev-vdW-DF2's tests of this slab with Cl, CO and an adatom, a finer k-mesh than the energies' moved an energy of adsorption by up to 0.02 eV (1.0%), a wider cell (where the site was the same) by 0.05 eV (2.3%), and more held layers by 0.06 eV (2.9%), where the percentages are of those energies' mean size.", "series": ["Thermal ALD on Ir(111) with N2O, in which the metal's precursor changes", "Thermal ALD on Ir(111) from Ir(CH2CHCH2)(CO)3, in which the co-reactant changes", "Thermal ALD from Ir(CH2CHCH2)(CO)3 and N2O, in which the film or its face changes"], "method": {"slab": "The slab was cut from the crystal at rev-vdW-DF2's lattice (a = 3.859 Å), and is 11.1 Å thick, with its lowest 67% of atoms held.", "dft": "Plane-wave PAW DFT in our DFT code. Each adsorbed fragment and each step was calculated alone on a slab about 11 to 14 Å wide. Learned potentials proposed poses and paths, and rev-vdW-DF2 gave the structures and the adsorbates' harmonic vibrations. r²SCAN+rVV10, optB88-vdW and RPBE are single points on those. optB88-vdW is close kin to rev-vdW-DF2, so their agreement shows little. RPBE has no dispersion, and can leave a molecule unbound on those structures, which acts as a false barrier to its landing, so its kinetics means little for bulky precursors.", "network": "The steps were listed by rule: the loss of each ligand, the scissions of small fragments, chosen transfers of H and of ligands, and the ways to volatile products. A step outside that list may be faster. A metal complex or silane that any of our cycles doses is taken only in the pose in which it lands, even where a step makes it on the face. Some have a form that is lower by 0.2 to about 2 eV, so such a step can be far too slow. A larger ligand breaks down only by the one or two routes that a rough search with the learned potential PET-MAD found easiest, and takes H in one order. That choice matters: for one Ru precursor, adding other cycles' carbon fragments cut the growth 7 to 600 times, and the precursor's own deposition thousands of times.", "rates": "Harmonic transition-state theory, on the adsorbates' own modes less a saddle's lowest, with those under 50 cm⁻¹ raised to that, and ideal gases with their full entropy. There's no tunnelling, and equivalent paths count once. Diffusion and a molecule's landing in its adsorbed state are assumed to have no barrier. An atom joins or leaves a solid, with no barrier, as a bare adatom. On a flat face a lone one usually lies well above the solid, so the last ligand may leave more easily at a real step or island. A metal atom can also do so with one of the face's O, as at a kink, and in a further run with one halogen. Either can give etching, which may or may not be real. Where DFT's layers of a compound film's own elements, or of Al or Zn, gather into islands, atoms also pass straight between those and the solids, which can speed etching as well as growth, though a step's values are a lone adatom's. Other atoms first have to leave theirs.", "simulation": "Our own mean-field rate equations, with 15 sites a nm² and nothing fitted to measurements, ran from the clean face for up to 100 cycles. Residues can go on building up for thousands, so even a growth that isn't marked as still changing may later fall, or stop. By-products never return, one with a metal, Si or B but no C or H leaves no faster than its vapour pressure in that functional allows (where it isn't also a reactant, and the calculated solids and 100 Pa of O2 can make it up; RPBE's is often many powers of ten above the others', and can give false etching), and the face keeps its structure. In a cycle, residues stay on top and block the face, and a solid that their chemical potentials favour is only noted. The precursor was also run by itself, on the steps that all its cycles on this face share, and once more with its metal's carbides, nitrides, oxides and phosphides free to grow and one atomic layer of the film within reach. Any carbon of its own can also become graphite, with no barrier, in a third such run, and in no other. In those three its own O, and its N except on a nitride, are crowded as its other fragments are. No other solid has a surface of its own, so the model can miss the growth of an oxide that ends a real window. The cycles ended sooner only where they repeated exactly, or were very slow to integrate. Any others are marked as still changing if their deposit varied by over 5% plus 0.005 atoms a nm² in the last 30, unless they swing. A swing's mean can depend on the time steps. Bare foreign adatoms that are under 1e-20 a site name no solid, unless the face also holds islands of them, or bare carbon chains.", "crowding": "A fragment's binding weakens as in DFT's layers of it, or of one with the same two or more atoms other than H, and steeply beyond the densest, which a small cell can make too sharp for a large ligand. Any other, and NH3, is raised by the layer's spreading pressure times its van der Waals footprint, and if it's volatile by at most its binding. Any attraction in DFT's layers is left out, unless single atoms gather into islands. A gas with a calculated vapour pressure counts as volatile above 1e-4 Pa, a sharp switch that can itself start or stop the growth. Only this cycle's own layers lend their curves, so another cycle on this face may crowd the same fragment differently. A molecule that may lie on top of the layer takes almost no room, so one that evaporates slowly can pile up past a layer. A metal complex's saddle is raised as its reactants are, and any other by the mean of its two sides. There are no hydrogen bonds between unlike species, so NH3 and H2O are hindered too much. In 5678 of our rev-vdW-DF2 calculations of a fragment or a saddle in a layer of another, made after this rule was chosen, the mean rise was 0.52 eV, and 0.80 eV by this rule, whose mean error was 0.50 eV (77% of the rises' mean size). 40% of those layers were of O, CO, Cl or F, and 75% on pure metals. A full layer can jam, since a step's products need their whole size in it, which can give a false lack of growth. Growth can be very sensitive to those sizes: making one residue 7% smaller cut one cycle's a hundredfold, and giving fragments that differ only in H their own sizes, in place of one, moved some onsets by over 200 K, in several functionals alike. The model also assumes that H crowds only H, that bare metal atoms crowd only each other, that a co-reactant's own O, N, halogen, Si, B, Al or Zn species crowd only each other (but for O beside a halide or oxide precursor), and that all the rest crowd each other. In DFT's layers those groups do crowd each other. The assumption stands in for a real layer's defects and for reactions on top of it, so the groups' amounts can add up to more than a real face holds. One further run has a single group. Where a layer was calculated in two cells, and its lone fragment binds more strongly in the wider one than in the narrower, that gain is left out, as is any smaller repulsion."}, "checks_against_measurements": ["This model missed our pass mark against published processes (70% of each outcome right, and temperatures within 50 K, better than guessing their median and 75% in order). So did an earlier version, whose cases guided its changes. It ran at its own doses, on flat faces, and is fitted to no case, but wasn't built blind to any. Growth counted, self-limited or not, at any temperature that the paper tried, unless one foreign solid stayed favoured. The figures are rev-vdW-DF2's. Its new cases are too few for a pass. Of 6 processes that grew the metal, it grew it in 3, but all of those are just old cases with one more dose. In 6 that grew an oxide or a nitride, it grew no metal, but nothing else either. For 7 precursors, its temperatures of decomposition were a mean 219 K from the published ones (42% of the absolute temperature; +162 K with its sign), or 120 K (23%; +40 K) if their carbon can become graphite, against 85 K for guessing their median. Many of the published ones are only upper bounds, and one is disputed. On the old cases, which are no test of the changes, it grew the metal in 19 of the 24 that did (RPBE in 4, and rev-vdW-DF2 in 2 if every adsorbate crowds every other), and wrongly in 3 of the 11 that didn't. It was off by 78 K (16%; +58 K) in 18 lowest reported temperatures of growth, against 47 K for guessing, and by 267 K (50%; +255 K) in 8 of decomposition, or 126 K (24%; +37 K) with graphite, against 86 K. Temperatures outside 50 to 650 °C count as those ends, and without graphite 9 of the 15 precursors didn't decompose below 650 °C. Most of the processes that grew the metal burn the ligands of Ru, Rh or Ir, and none confirms the model's growth from a chloride, or of a silicide or an aluminide.", "Against the tabulated enthalpies of 26 whole reactions of 12 precursors (halides, carbonyls and RuO₄), for each molecule of precursor, the mean absolute error was 1.57 eV (47% of the mean size) in rev-vdW-DF2, 1.59 (47%) in r²SCAN+rVV10, 1.94 (57%) in optB88-vdW and 1.76 (52%) in RPBE. Every one was too far uphill in every method, so the methods' spread doesn't show this error. VASP repeated three of them in all but RPBE, and was a further 0.05 to 0.36 eV uphill (2% to 13% of the error). In rev-vdW-DF2, 93 differences between them of over 0.3 eV (5.1 on average) were 15% off, and 95% had the right sign. So rev-vdW-DF2 missed our pass mark (0.5 eV and 15%). For 3 that burn two precursors' ligands, the mean absolute error was 5.53 eV (8.9% of the mean size) in rev-vdW-DF2, 4.46 (7.1%) in r²SCAN+rVV10, 5.67 (9.1%) in optB88-vdW and 4.88 (7.8%) in RPBE. So rev-vdW-DF2 missed our pass mark (the same).", "Against 15 barriers of small molecules on Ru, Rh, Ir and NiAl, derived from measurements (three are those of functionals that match molecular beams, one of them RPBE), the mean absolute error was 0.41 eV (46% of the mean size) in rev-vdW-DF2, 0.50 (55%) in r²SCAN+rVV10, 0.35 (39%) in optB88-vdW and 0.16 (18%) in RPBE. On average rev-vdW-DF2 put the 7 from the gas 0.56 eV (77%) too low, the 5 splittings on the surface 0.29 eV (31%) too low and the 3 recombinations 0.28 eV (22%) too high. In rev-vdW-DF2, 29 differences between them of over 0.2 eV (0.87 on average) were 58% off, and 86% had the right sign. So rev-vdW-DF2 missed our pass mark (0.2 eV and 25%, with differences under 50% off and 85% right in sign). RPBE met it. Trends between faces are barely tested. No measured case had a halogen, a precursor or a large ligand, or was on Mo or a silicide.", "Against 9 binding energies of H, O and small molecules on Ru, Rh and Ir, derived from measurements, the mean absolute error was 0.33 eV (29% of the mean size) in rev-vdW-DF2, 0.49 (43%) in r²SCAN+rVV10, 0.33 (29%) in optB88-vdW and 0.29 (25%) in RPBE. In rev-vdW-DF2, all of them were too strong. RPBE's error is mostly that of NH₃ and two alkanes, which it binds too weakly or not at all. So rev-vdW-DF2 missed our pass mark (0.2 eV and 25%, with differences under 50% off and 85% right in sign). Trends between faces are barely tested. No measured case had a halogen, a precursor or a large ligand, or was on Mo or a compound."], "this_network": {"fragments": 75, "steps": {"with a saddle": 144, "with an estimated top": 2, "left out for want of a value": 1}, "layers": 17, "left_out": ["CH3CH* + O* → CH3C* + OH*"]}, "how_steps_are_given": "All are for the bare face, and count from reactants that lie apart, so crowding changes them. A rate is the constant times each reactant's coverage, and a landing's is for one site at its dose's pressure. The lists of fastest steps rank only scissions, chosen transfers and desorption, and not additions or most other reverse steps, which may be faster.", "cycle": {"simulation": "rev-vdW-DF2's at 250 °C", "outcome": "self-limited growth", "its last cycle's balance for each Ir atom, to two figures, without traces but with side reactions, which an endless supply of gas can make huge": "Ir(CH2CHCH2)(CO)3(g) + 3.7 N2O(g) → Ir(s) + 0.22 CH2CCH2(g) + 1.8 CO2(g) + 0.41 C2H2(g) + 2.7 CO(g) + 1.2 H2(g) + 3.7 N2(g) + 0.39 H2O(g)", "doubt": "On a real face they may stay, or react in another way.", "route": "One closed route along that cycle's net flows, for one unit of Ir. Others run beside it, so its net reaction needn't be the balance.", "net": {"reaction": "Ir(CH2CHCH2)(CO)3(g) + 6 N2O(g) → Ir(s) + 3 CO2(g) + 3 CO(g) + 5/2 H2(g) + 6 N2(g)", "electronic energy, and free energy at 200, 300 and 400 °C with each gas at 1 bar, in eV": {"rev-vdW-DF2": [-11.71, -17.42, -18.43, -19.45], "r²SCAN+rVV10": [-12.09, -17.8, -18.81, -19.83], "optB88-vdW": [-12.36, -18.06, -19.08, -20.1], "RPBE": [-12.25, -17.95, -18.96, -19.99]}, "by_other_methods": {"about": "Enthalpy at 298 K, partly from measurement. The gases and the solid's free atoms are in each method, in Gaussians, with rev-vdW-DF2's vibrations. The atoms condense by their elements' measured enthalpies of sublimation (CRC Handbook, 2000), and a compound forms from its elements in rev-vdW-DF2. It has no spin–orbit coupling, whose lowering of a heavy atom would put deposition further downhill. No rate or simulation uses it. Against the tabulated enthalpies of 12 reductions of gaseous halides and oxides by H₂, the mean absolute error was 0.46 eV (20% of the mean size) in ωB97M-V, 0.55 (23%) in ωB97M(2) and 0.35 (15%) in CCSD(T). So ωB97M-V missed our pass mark (0.5 eV and 15%). On the 26 reactions by which the slabs' methods were checked, the mean absolute error was 0.72 eV (21% of the mean size) in ωB97M-V, 0.85 (25%) in ωB97M(2) and 0.32 (9.4%) in CCSD(T). On the 3 that burn ligands, the mean absolute error was 1.68 eV (2.7% of the mean size) in ωB97M-V, 1.68 (2.7%) in ωB97M(2) and 0.32 (2.1%) in CCSD(T) (on the 1 that gave a value). No scored case had Rh or Ir.", "enthalpy_at_25_°C_eV": {"CCSD(T)": -16.97, "ωB97M-V": -17.12, "ωB97M(2)": -16.11}}}, "doses": [{"dose": "Ir(CH2CHCH2)(CO)3", "sum": "Ir(CH2CHCH2)(CO)3(g) → Ir(s) + CHCHC* + 3 CO(g) + 3/2 H2(g)", "steps": [{"step": "Ir(CH2CHCH2)(CO)3(g) → Ir(CH2CHCH2)(CO)3*", "rev-vdW-DF2": [-3.91, 0.0, 3.7, 3.6, 3.6], "r²SCAN+rVV10": [-4.57, 0.0, 3.7, 3.6, 3.6], "optB88-vdW": [-3.78, 0.0, 3.7, 3.6, 3.6], "RPBE": [-1.8, 0.0, 3.7, 3.6, 3.6]}, {"step": "Ir(CH2CHCH2)(CO)3* → Ir(CH2CHCH)(CO)3* + H*", "rev-vdW-DF2": [0.03, 0.66, 7.8, 8.8, 9.5], "r²SCAN+rVV10": [-0.03, 0.59, 8.5, 9.4, 10.0], "optB88-vdW": [0.04, 0.77, 6.6, 7.8, 8.6], "RPBE": [0.11, 0.83, 6.0, 7.2, 8.2], "bonds_at_the_saddle": "C–H 1.47 Å", "log10_prefactor": 14.5}, {"step": "Ir(CH2CHCH)(CO)3* → Ir(CO)3* + CH2CHCH*", "rev-vdW-DF2": [-0.57, 0.0, 13.0, 13.1, 13.1], "r²SCAN+rVV10": [-0.59, 0.0, 13.0, 13.1, 13.1], "optB88-vdW": [-0.56, 0.04, 12.9, 12.9, 12.9], "RPBE": [-0.81, 0.0, 13.0, 13.1, 13.1], "bonds_at_the_saddle": "Ir–C 2.36 Å", "log10_prefactor": 13.1}, {"step": "Ir(CO)3* → Ir(CO)2* + CO*", "rev-vdW-DF2": [-0.28, 0.08, 12.1, 12.2, 12.3], "r²SCAN+rVV10": [-0.33, 0.08, 12.0, 12.2, 12.3], "optB88-vdW": [-0.31, 0.05, 12.4, 12.5, 12.6], "RPBE": [-0.39, 0.05, 12.4, 12.5, 12.6], "bonds_at_the_saddle": "Ir–C 2.45 Å", "log10_prefactor": 12.9}, {"step": "Ir(CO)2* → Ir(CO)* + CO*", "rev-vdW-DF2": [-0.04, 0.29, 9.3, 9.8, 10.2], "r²SCAN+rVV10": [-0.11, 0.22, 10.0, 10.4, 10.7], "optB88-vdW": [-0.03, 0.3, 9.2, 9.7, 10.1], "RPBE": [0.04, 0.43, 7.8, 8.6, 9.2], "bonds_at_the_saddle": "Ir–C 2.98 Å", "log10_prefactor": 12.4}, {"step": "CH2CHCH* → CH2CHC* + H*", "rev-vdW-DF2": [-0.2, 0.31, 10.7, 11.1, 11.4], "r²SCAN+rVV10": [-0.25, 0.27, 11.2, 11.5, 11.8], "optB88-vdW": [-0.16, 0.38, 10.0, 10.6, 11.0], "RPBE": [-0.17, 0.35, 10.4, 10.9, 11.2], "bonds_at_the_saddle": "C–H 1.50 Å", "log10_prefactor": 13.9}, {"step": "CH2CHC* → CHCHC* + H*", "rev-vdW-DF2": [0.11, 0.71, 6.8, 7.9, 8.7], "r²SCAN+rVV10": [0.0, 0.63, 7.6, 8.6, 9.3], "optB88-vdW": [0.18, 0.81, 5.6, 7.0, 7.9], "RPBE": [0.2, 0.8, 5.8, 7.1, 8.0], "bonds_at_the_saddle": "C–H 1.46 Å", "log10_prefactor": 14.1}, {"step": "Ir(CO)* → Ir* + CO*", "rev-vdW-DF2": [0.11, 0.48, 7.4, 8.2, 8.8], "r²SCAN+rVV10": [0.08, 0.45, 7.6, 8.4, 9.0], "optB88-vdW": [0.12, 0.52, 6.9, 7.9, 8.5], "RPBE": [0.26, 0.73, 4.7, 6.0, 7.0], "bonds_at_the_saddle": "Ir–C 2.27 Å", "log10_prefactor": 12.4}, {"step": "CO* → CO(g)", "times": "3", "rev-vdW-DF2": [2.18, 2.18, -6.5, -2.7, 0.0], "r²SCAN+rVV10": [2.43, 2.43, -9.2, -4.8, -1.8], "optB88-vdW": [2.13, 2.13, -6.0, -2.3, 0.4], "RPBE": [1.8, 1.8, -2.5, 0.7, 2.9], "log10_prefactor": 16.5}, {"step": "2 H* → H2*", "times": "3/2", "rev-vdW-DF2": [0.96, 1.01, 4.0, 6.0, 7.3], "r²SCAN+rVV10": [1.18, 1.19, 2.2, 4.4, 6.0], "optB88-vdW": [0.88, 0.95, 4.7, 6.5, 7.8], "RPBE": [0.77, 0.93, 4.9, 6.7, 7.9], "bonds_at_the_saddle": "H–H 0.76 Å", "log10_prefactor": 14.9}, {"step": "H2* → H2(g)", "times": "3/2", "rev-vdW-DF2": [0.05, 0.05, 11.1, 11.0, 11.0], "r²SCAN+rVV10": [0.06, 0.06, 11.0, 10.9, 10.9], "optB88-vdW": [0.06, 0.06, 11.0, 10.9, 10.9], "RPBE": [-0.02, 0.0, 11.8, 11.6, 11.5], "log10_prefactor": 11.4}, {"step": "Ir* → Ir(s)", "reaction_energy_eV": {"rev-vdW-DF2": -1.83, "r²SCAN+rVV10": -1.93, "optB88-vdW": -1.73, "RPBE": -1.72}}]}, {"dose": "N2O", "sum": "6 N2O(g) + CHCHC* → 3 CO2(g) + H2(g) + 6 N2(g)", "steps": [{"step": "N2O(g) → N2O*", "times": "6", "rev-vdW-DF2": [-0.56, 0.0, 5.1, 5.0, 5.0], "r²SCAN+rVV10": [-0.74, 0.0, 5.1, 5.0, 5.0], "optB88-vdW": [-0.59, 0.0, 5.1, 5.0, 5.0], "RPBE": [0.26, 0.26, -1.1, -0.5, -0.1]}, {"step": "N2O* → N2* + O*", "times": "6", "rev-vdW-DF2": [-2.32, 0.03, 12.9, 12.9, 12.9], "r²SCAN+rVV10": [-2.5, 0.05, 12.7, 12.8, 12.8], "optB88-vdW": [-2.36, 0.02, 13.0, 13.0, 13.1], "RPBE": [-2.34, 0.04, 12.8, 12.9, 12.9], "bonds_at_the_saddle": "N–O 1.50 Å", "log10_prefactor": 13.2}, {"step": "CHCHC* + O* → CCHCHO*", "rev-vdW-DF2": [-0.27, 1.24, 0.0, 2.3, 3.9], "r²SCAN+rVV10": [-0.21, 1.4, -1.7, 0.9, 2.7], "optB88-vdW": [-0.34, 1.2, 0.5, 2.7, 4.2], "RPBE": [-0.44, 1.25, 0.0, 2.3, 3.9], "bonds_at_the_saddle": "C–O 2.19 Å", "log10_prefactor": 13.2}, {"step": "CCHCHO* → CCHCO* + H*", "rev-vdW-DF2": [-0.08, 0.65, 7.9, 8.9, 9.6], "r²SCAN+rVV10": [-0.07, 0.68, 7.5, 8.5, 9.3], "optB88-vdW": [-0.04, 0.71, 7.1, 8.3, 9.1], "RPBE": [-0.16, 0.56, 8.8, 9.6, 10.2], "bonds_at_the_saddle": "C–H 1.46 Å", "log10_prefactor": 14.5}, {"step": "CCHCO* → CHC* + CO*", "rev-vdW-DF2": [-0.43, 0.69, 6.9, 8.1, 8.9], "r²SCAN+rVV10": [-0.61, 0.68, 7.0, 8.2, 9.0], "optB88-vdW": [-0.43, 0.67, 7.1, 8.3, 9.1], "RPBE": [-0.52, 0.69, 6.9, 8.2, 9.0], "bonds_at_the_saddle": "C–C 2.06 Å", "log10_prefactor": 14.2}, {"step": "CHC* + O* → CHCO*", "rev-vdW-DF2": [-0.66, 1.32, -1.1, 1.3, 3.0], "r²SCAN+rVV10": [-0.48, 1.48, -2.9, -0.1, 1.8], "optB88-vdW": [-0.74, 1.29, -0.9, 1.5, 3.2], "RPBE": [-0.95, 1.3, -1.0, 1.5, 3.1], "bonds_at_the_saddle": "C–O 2.00 Å", "log10_prefactor": 12.9}, {"step": "CHCO* → CO* + CH*", "rev-vdW-DF2": [-1.31, 0.41, 9.4, 10.1, 10.6], "r²SCAN+rVV10": [-1.49, 0.37, 9.9, 10.5, 10.9], "optB88-vdW": [-1.3, 0.44, 9.2, 9.9, 10.4], "RPBE": [-1.37, 0.39, 9.6, 10.3, 10.8], "bonds_at_the_saddle": "C–C 1.66 Å", "log10_prefactor": 13.7}, {"step": "N2* → N2(g)", "times": "6", "rev-vdW-DF2": [0.62, 0.62, 9.5, 10.5, 11.2], "r²SCAN+rVV10": [0.77, 0.77, 8.0, 9.3, 10.1], "optB88-vdW": [0.6, 0.6, 9.8, 10.8, 11.4], "RPBE": [0.18, 0.18, 13.0, 13.1, 13.1], "log10_prefactor": 16.0}, {"step": "CH* + O* → HCO*", "rev-vdW-DF2": [0.29, 1.7, -4.9, -1.7, 0.5], "r²SCAN+rVV10": [0.35, 1.84, -6.3, -2.9, -0.5], "optB88-vdW": [0.21, 1.69, -4.7, -1.6, 0.6], "RPBE": [0.12, 1.67, -4.5, -1.4, 0.8], "bonds_at_the_saddle": "C–O 1.88 Å", "log10_prefactor": 13.2}, {"step": "HCO* → CO* + H*", "rev-vdW-DF2": [-1.07, 0.51, 8.8, 9.6, 10.2], "r²SCAN+rVV10": [-1.16, 0.61, 7.7, 8.8, 9.5], "optB88-vdW": [-1.07, 0.5, 8.9, 9.7, 10.3], "RPBE": [-1.24, 0.36, 10.4, 10.9, 11.3], "bonds_at_the_saddle": "C–H 1.18 Å", "log10_prefactor": 14.1}, {"step": "CO* + O* → CO2*", "times": "3", "rev-vdW-DF2": [0.8, 1.28, -0.9, 1.5, 3.2], "r²SCAN+rVV10": [0.99, 1.42, -2.3, 0.4, 2.2], "optB88-vdW": [0.75, 1.3, -1.0, 1.4, 3.0], "RPBE": [0.36, 1.35, -1.5, 1.0, 2.7], "bonds_at_the_saddle": "O–C 1.76 Å", "log10_prefactor": 12.8}, {"step": "CO2* → CO2(g)", "times": "3", "rev-vdW-DF2": [0.17, 0.17, 12.3, 12.5, 12.6], "r²SCAN+rVV10": [0.26, 0.26, 11.4, 11.7, 11.9], "optB88-vdW": [0.22, 0.22, 11.8, 12.0, 12.2], "RPBE": [-0.1, 0.0, 13.0, 13.1, 13.1], "log10_prefactor": 14.0}, {"step": "2 H* → H2*", "values": "as above"}, {"step": "H2* → H2(g)", "values": "as above"}]}]}, "competing_reactions": {"fastest_steps_of_each_reactant_and_ligand": {"Ir(CH2CHCH2)(CO)3*": [{"step": "Ir(CH2CHCH2)(CO)3* → Ir(CH2CHCH2)(CO)2* + CO*", "rev-vdW-DF2": [-0.74, 0.07, 12.3, 12.5, 12.6], "r²SCAN+rVV10": [-0.82, 0.09, 12.2, 12.3, 12.4], "optB88-vdW": [-0.81, 0.05, 12.5, 12.6, 12.7], "RPBE": [-1.06, 0.0, 13.0, 13.1, 13.1], "bonds_at_the_saddle": "Ir–O 2.81 Å", "log10_prefactor": 13.1}, {"step": "Ir(CH2CHCH2)(CO)3* → Ir(CH2CCH2)(CO)3* + H*", "rev-vdW-DF2": [-0.28, 0.44, 10.2, 10.7, 11.2], "r²SCAN+rVV10": [-0.32, 0.4, 10.6, 11.1, 11.5], "optB88-vdW": [-0.25, 0.51, 9.4, 10.1, 10.6], "RPBE": [-0.18, 0.52, 9.3, 10.0, 10.6], "bonds_at_the_saddle": "C–H 1.44 Å", "log10_prefactor": 14.6}, {"step": "Ir(CH2CHCH2)(CO)3* → Ir(CH2CHCH)(CO)3* + H*", "values": "as above"}, {"step": "Ir(CH2CHCH2)(CO)3* → Ir(CH2CHCH2)(CO)3(g)", "rev-vdW-DF2": [3.91, 3.91, -20.9, -13.8, -8.8], "r²SCAN+rVV10": [4.57, 4.57, -27.9, -19.6, -13.7], "optB88-vdW": [3.78, 3.78, -19.6, -12.7, -7.8], "RPBE": [1.8, 1.8, 1.6, 4.8, 7.0], "log10_prefactor": 20.6}], "N2O*": [{"step": "N2O* → N2* + O*", "values": "as above"}, {"step": "N2O* → N2O(g)", "rev-vdW-DF2": [0.56, 0.56, 10.4, 11.4, 12.1], "r²SCAN+rVV10": [0.74, 0.74, 8.5, 9.8, 10.7], "optB88-vdW": [0.59, 0.59, 10.2, 11.2, 11.9], "RPBE": [-0.26, 0.0, 13.0, 13.1, 13.1], "log10_prefactor": 16.4}, {"step": "N2O* → NO* + N*", "rev-vdW-DF2": [-1.36, 0.31, 9.9, 10.4, 10.8], "r²SCAN+rVV10": [-1.42, 0.38, 9.1, 9.8, 10.3], "optB88-vdW": [-1.24, 0.37, 9.2, 9.9, 10.4], "RPBE": [-1.17, 0.33, 9.7, 10.3, 10.7], "bonds_at_the_saddle": "N–N 1.82 Å", "log10_prefactor": 13.2}], "CH2CHCH2*": [{"step": "CH2CHCH2* → CH2CCH2* + H*", "rev-vdW-DF2": [-0.05, 0.4, 9.6, 10.1, 10.5], "r²SCAN+rVV10": [-0.11, 0.35, 10.1, 10.6, 10.9], "optB88-vdW": [0.02, 0.51, 8.5, 9.2, 9.7], "RPBE": [0.02, 0.49, 8.7, 9.4, 9.8], "bonds_at_the_saddle": "C–H 1.49 Å", "log10_prefactor": 13.6}, {"step": "CH2CHCH2* → CH2CHCH* + H*", "rev-vdW-DF2": [-0.1, 0.47, 8.6, 9.2, 9.7], "r²SCAN+rVV10": [-0.18, 0.43, 9.0, 9.6, 10.0], "optB88-vdW": [-0.02, 0.59, 7.3, 8.2, 8.8], "RPBE": [-0.01, 0.57, 7.5, 8.3, 8.9], "bonds_at_the_saddle": "C–H 1.47 Å", "log10_prefactor": 13.3}, {"step": "CH2CHCH2* + O* → CH2CHCH* + OH*", "rev-vdW-DF2": [0.15, 1.38, -0.7, 1.7, 3.3], "r²SCAN+rVV10": [0.11, 1.49, -1.8, 0.7, 2.5], "optB88-vdW": [0.23, 1.42, -1.1, 1.3, 3.0], "RPBE": [0.19, 1.42, -1.0, 1.3, 3.0], "bonds_at_the_saddle": "C–H 1.43 Å, H–O 1.19 Å", "log10_prefactor": 13.8}], "CO*": [{"step": "CO* → CO(g)", "values": "as above"}, {"step": "CO* → C* + O*", "rev-vdW-DF2": [1.25, 3.12, -20.5, -14.8, -10.8], "r²SCAN+rVV10": [1.18, 3.24, -21.8, -15.9, -11.8], "optB88-vdW": [1.36, 3.23, -21.7, -15.8, -11.7], "RPBE": [1.66, 3.49, -24.5, -18.1, -13.6], "bonds_at_the_saddle": "C–O 1.82 Å", "log10_prefactor": 12.6}]}, "the_precursor_alone": {"about": "One dose and purge of the precursor on the clean face at 400 °C, in rev-vdW-DF2's simulation.", "gases_given_off_less_taken_up_per_nm2": {"CO(g)": 3800, "C2H2(g)": 1600, "Ir(CH2CHCH2)(CO)3(g)": -1300, "H2(g)": 1200, "CH2CCH2(g)": 240, "C2H4(g)": 0.15}, "left_on_each_nm2": {"CHCHC*": 2.7, "C*": 0.86, "CH*": 0.47, "C2*": 0.42, "CHC*": 0.088}, "one_of_its_routes": "Ir(CH2CHCH2)(CO)3(g) → Ir(s) + 3/2 C2H2(g) + 3 CO(g) + H2(g)", "steps": [{"step": "Ir(CH2CHCH2)(CO)3(g) → Ir(CH2CHCH2)(CO)3*", "values": "as above"}, {"step": "Ir(CH2CHCH2)(CO)3* → Ir(CH2CHCH2)(CO)2* + CO*, with no saddle by assumption", "note": "Many starts of Ir(CH2CHCH2)(CO)3* fell apart as they relaxed on the learned potential PET-MAD, so the simulation lets it split and rejoin with no saddle, beside any path that has one. DFT didn't test that.", "reaction_energy_eV": {"rev-vdW-DF2": -0.74, "r²SCAN+rVV10": -0.82, "optB88-vdW": -0.81, "RPBE": -1.06}}, {"step": "Ir(CH2CHCH2)(CO)2* → Ir(CH2CHCH2)(CO)* + CO*", "rev-vdW-DF2": [-0.3, 0.28, 10.2, 10.7, 11.1], "r²SCAN+rVV10": [-0.33, 0.27, 10.3, 10.8, 11.1], "optB88-vdW": [-0.31, 0.24, 10.5, 11.0, 11.3], "RPBE": [-0.46, 0.19, 11.1, 11.5, 11.7], "bonds_at_the_saddle": "Ir–C 3.12 Å", "log10_prefactor": 13.2}, {"step": "Ir(CH2CHCH2)(CO)* → Ir(CH2CHCH2)* + CO*", "rev-vdW-DF2": [-0.16, 0.22, 10.5, 10.9, 11.2], "r²SCAN+rVV10": [-0.19, 0.19, 10.8, 11.2, 11.4], "optB88-vdW": [-0.18, 0.19, 10.7, 11.1, 11.3], "RPBE": [-0.32, 0.18, 10.9, 11.2, 11.4], "bonds_at_the_saddle": "Ir–C 2.68 Å", "log10_prefactor": 12.8}, {"step": "Ir(CH2CHCH2)* → Ir(CH2CHCH)* + H*", "rev-vdW-DF2": [0.27, 0.88, 4.0, 5.5, 6.5], "r²SCAN+rVV10": [0.2, 0.84, 4.5, 5.8, 6.8], "optB88-vdW": [0.33, 0.98, 3.0, 4.6, 5.7], "RPBE": [0.59, 1.18, 0.8, 2.8, 4.2], "bonds_at_the_saddle": "C–H 1.45 Å", "log10_prefactor": 13.2}, {"step": "Ir(CH2CHCH)* → Ir* + CH2CHCH*", "rev-vdW-DF2": [0.17, 0.84, 3.4, 4.9, 6.0], "r²SCAN+rVV10": [0.16, 0.88, 3.0, 4.6, 5.7], "optB88-vdW": [0.22, 0.88, 3.0, 4.6, 5.7], "RPBE": [0.46, 1.17, 0.0, 2.1, 3.6], "bonds_at_the_saddle": "Ir–C 2.78 Å", "log10_prefactor": 12.3}, {"step": "CH2CHCH* → CH2CHC* + H*", "values": "as above"}, {"step": "CH2CHC* → CHCHC* + H*", "values": "as above"}, {"step": "CHCHC* → CHC* + CH*", "rev-vdW-DF2": [0.0, 1.27, 0.6, 2.9, 4.5], "r²SCAN+rVV10": [-0.08, 1.32, 0.2, 2.5, 4.1], "optB88-vdW": [0.05, 1.3, 0.4, 2.7, 4.3], "RPBE": [0.01, 1.29, 0.5, 2.8, 4.4], "bonds_at_the_saddle": "C–C 2.00 Å", "log10_prefactor": 14.1}, {"step": "CHC* + H* → C2H2*", "rev-vdW-DF2": [-0.56, 0.78, 5.0, 6.4, 7.4], "r²SCAN+rVV10": [-0.46, 0.82, 4.5, 6.0, 7.1], "optB88-vdW": [-0.61, 0.83, 4.4, 5.9, 7.0], "RPBE": [-0.61, 0.81, 4.7, 6.1, 7.1], "bonds_at_the_saddle": "C–H 1.48 Å", "log10_prefactor": 13.2}, {"step": "CO* → CO(g)", "times": "3", "values": "as above"}, {"step": "2 CH* → C2H2*", "times": "1/2", "rev-vdW-DF2": [0.63, 1.26, -0.6, 1.8, 3.5], "r²SCAN+rVV10": [0.71, 1.31, -1.2, 1.3, 3.0], "optB88-vdW": [0.56, 1.23, -0.3, 2.0, 3.6], "RPBE": [0.58, 1.23, -0.3, 2.0, 3.6], "bonds_at_the_saddle": "C–C 2.33 Å", "log10_prefactor": 12.9}, {"step": "C2H2* → C2H2(g)", "times": "3/2", "rev-vdW-DF2": [3.06, 3.06, -14.7, -9.2, -5.3], "r²SCAN+rVV10": [3.38, 3.38, -18.1, -12.0, -7.7], "optB88-vdW": [2.89, 2.89, -13.0, -7.7, -4.0], "RPBE": [2.31, 2.31, -6.8, -2.6, 0.3], "log10_prefactor": 17.7}, {"step": "2 H* → H2*", "values": "as above"}, {"step": "H2* → H2(g)", "values": "as above"}, {"step": "Ir* → Ir(s)", "values": "as above"}]}, "by_thermodynamics": {"Ir(CH2CHCH2)(CO)3": {"reaction": "Ir(CH2CHCH2)(CO)3(g) → Ir(s) + 13/4 C(s) + 3/2 CO2(g) + 5/4 CH4(g)", "electronic energy, and free energy at 200, 300 and 400 °C with each gas at 1 bar, in eV": {"rev-vdW-DF2": [-3.53, -4.22, -4.36, -4.49], "r²SCAN+rVV10": [-3.64, -4.33, -4.47, -4.6], "optB88-vdW": [-3.45, -4.14, -4.28, -4.41], "RPBE": [-2.73, -3.43, -3.56, -3.69]}}, "N2O": {"reaction": "1/2 Ir(s) + N2O(g) → 1/2 IrO2(s) + N2(g)", "electronic energy, and free energy at 200, 300 and 400 °C with each gas at 1 bar, in eV": {"rev-vdW-DF2": [-1.68, -1.61, -1.59, -1.57], "r²SCAN+rVV10": [-1.9, -1.83, -1.81, -1.79], "optB88-vdW": [-1.89, -1.82, -1.8, -1.78], "RPBE": [-1.3, -1.23, -1.21, -1.19]}}}, "decomposition_in_the_gas": {"method": "Single points in Gaussian bases in our DFT code, on PBE0-D3(BJ) structures, for the single steps that a search with the learned potential OrbMol-v2 found likeliest. Saddles have transition-state theory's rates, and bonds that break without one a ceiling, from rejoining at every collision. Surfaces, chains and routes of several steps aren't counted, and can be far faster. Against 5 measured rates of silanes' and aluminium alkyls' eliminations at high pressure, the rates were off by a mean factor of 18.1 in ωB97M-V, 19.8 in PBE0-D3(BJ) and 86.0 in r²SCAN-D4. So ωB97M-V missed our pass mark (tenfold, with differences under 50% off and 85% right in sign). No transition metal's rate was checked, nor the slowing at low pressure. These rates aren't in the simulation.", "Ir(CH2CHCH2)(CO)3": {"fastest_at_400_°C": "Ir(CH2CHCH2)(CO)3 → Ir(CH2CHCH2)(CO)2 + CO", "log10 of a ceiling on the calculated channels' forward rate per second at 200, 300 and 400 °C": {"ωB97M-V": [6.3, 6.6, 6.7], "PBE0-D3(BJ)": [5.6, 6.2, 6.6], "r²SCAN-D4": [5.3, 6.1, 6.5], "ωB97M(2)": [5.9, 6.4, 6.7], "CCSD(T)": [6.3, 6.7, 6.7]}}, "N2O": {"fastest_at_400_°C": "N2O → N2 + O", "doubts": ["Some of these results are doubtful; see the notes after them."], "log10 of a ceiling on the calculated channels' forward rate per second at 200, 300 and 400 °C": {"ωB97M-V": [-8.2, -5.2, -3.2], "PBE0-D3(BJ)": [-12.3, -8.5, -5.9], "r²SCAN-D4": [-14.2, -10.2, -7.3], "ωB97M(2)": [-8.5, -5.5, -3.4], "CCSD(T)": [-7.4, -4.6, -2.6]}, "notes_on_the_results": {"doubts": ["The fastest channel, N2O → N2 + O, needs a change of spin, so its real rate may be lower by many powers of ten."]}}}}, "simulated_growth": {"about": "Simulated every 25 °C. Growth is the metal's atoms a nm² in the last cycle, and counts from 0.15. It's unlimited, as in chemical vapour deposition, if it's over 30 or if a dose of the precursor by itself still deposits over a quarter as much after 200 to 1,900 s of it, on the shared steps, which lack any traps or routes that this cycle's add. That deposit may then still be changing, by tenfold or more. What one reactant deposits otherwise is named at about that share, and etching is a net loss of the metal. Such rates assume an endless supply of gas. Self-limited growth needn't be saturated, since the cycle may clear the residues that stop a reactant by itself. A window is where growth is self-limited, the metal's share of the deposit is within 9 at.% of the film's, the precursor doesn't go on depositing with its residues, and no foreign solid is named. One is named only if it's favoured at the end of every dose (in unlimited growth, of the precursor's), among the elements and the incomplete set of compounds, nearly all binary, that were calculated. The face also has to hold over one atom a nm² of each of its foreign elements, even if only in whole ligands, so a solid may be favoured within a window too. Of several, the one that gains most for each of its atoms is named, though another may be more stable. All four functionals put every checked deposition from a halide, a carbonyl or RuO4 too far uphill, by about half of its enthalpy's mean size, so a lack of growth, or etching, may be false even where they agree.", "doubt": "The precursor's carbon has no sink in the model's main runs, so any that stays shuts the face, and limits the growth by assumption. A lack of deposition by the precursor alone, or a window's upper end, is therefore no sign that it's stable. In the other limit, if its carbon can also become graphite with no barrier, which may be too easy, the precursor alone first goes on depositing at 75 °C in rev-vdW-DF2. IrO3 leaves as fast as its vapour pressure in the model allows at 325 to 400 °C in rev-vdW-DF2; 500 to 625 °C in r²SCAN+rVV10; 325 to 475 °C in optB88-vdW. That rate is an upper bound, and the pressure can be several powers of ten off, so any etching, onset or end of growth there is unsure. Only thresholds tell the two apart, so it may still rise in step with the dose. Such swings need the model's uniform layer, and may not be real. Whether rev-vdW-DF2 has a window rests on which adsorbates are assumed to crowd each other.", "rev-vdW-DF2": {"outcomes": {"50 to 75 °C": "no growth of Ir, with solid C favoured", "100 to 175 °C": "unlimited growth, with solid C favoured", "200 to 225 °C": "self-limited growth, with solid C favoured", "250 °C": "self-limited growth", "275 to 650 °C": "unlimited growth, with solid C favoured"}, "°C": [150, 200, 350, 400], "Ir in a cycle": [150, 1300], "Ir from the precursor alone, with no sink for its carbon": [140, 1300], "Ir from the precursor alone, if its residues can form solids, and its carbon graphite, with no barrier": [1400], "still_changing_in_the_last_cycle": "75 and 125 to 150 °C", "earlier_cycles_that_did_grow_where_the_last_doesn't,_if_ten_or_more": {"50 °C": 26, "75 °C": 74}, "at_75_°C_where_the_cycles_give_no_growth": {"left_on_each_nm2": {"O*": 7.9, "CH3C*": 6.2, "CCHCO*": 0.81, "CH*": 0.39}, "most_limiting_step": "CCHCO* → CHC* + CO*, in the dose and purge of N2O. Its barrier on the bare face is 0.69 eV. Made ten times faster both ways, it raises the growth a few cycles later from 0.1 to 0.29, the most of 22 tried that pile up no residue. Over the last 20 of 200 more cycles the mean growth is 0.12 with that haste, and 0.056 without."}}, "r²SCAN+rVV10": {"outcomes": {"50 °C": "no growth of Ir, with solid C favoured", "75 °C": "self-limited growth, with solid C favoured", "100 to 225 °C": "unlimited growth, with solid C favoured", "250 to 275 °C": "self-limited growth, with solid C favoured", "300 °C": "self-limited growth", "325 to 650 °C": "unlimited growth, with solid C favoured"}, "°C": [150, 200, 350, 400], "Ir in a cycle": [0.3, 220], "Ir from the precursor alone, with no sink for its carbon": [5.4, 22, 210], "Ir from the precursor alone, if its residues can form solids, and its carbon graphite, with no barrier": [5.5, 110, 220], "at_50_°C_where_the_cycles_give_no_growth": {"left_on_each_nm2": {"O*": 8.6, "CH3C*": 3.6, "H*": 2.6, "CCHCO*": 2.6}, "most_limiting_step": "N2O* → N2* + O*, in the dose and purge of N2O. Its barrier on the bare face is 0.05 eV. Made ten times faster both ways, it raises the growth a few cycles later from 0.1 to 0.17, the most of 12 tried that pile up no residue. Over the last 20 of 200 more cycles the mean growth is 0.16 with that haste, and 0.1 without."}}, "optB88-vdW": {"outcomes": {"50 °C": "self-limited growth, with solid C favoured", "75 to 100 °C": "unlimited growth, with solid C favoured", "125 to 200 °C": "self-limited growth, with solid C favoured", "225 to 275 °C": "self-limited growth", "300 to 650 °C": "unlimited growth, with solid C favoured"}, "°C": [150, 200, 350, 400], "Ir in a cycle": [1400], "Ir from the precursor alone, with no sink for its carbon": [170, 1400], "Ir from the precursor alone, if its residues can form solids, and its carbon graphite, with no barrier": [1400], "still_changing_in_the_last_cycle": "50 and 100 to 125 °C", "C left in broken ligands by its first dose": [9.3]}, "RPBE": {"outcomes": {"50 to 75 °C": "no growth of Ir, with solid C favoured", "100 to 250 °C": "self-limited growth, with solid C favoured", "275 to 650 °C": "unlimited growth, with solid C favoured"}, "°C": [150, 200, 350, 400], "Ir in a cycle": [0.15, 3.8, 30, 58, 370, 1900], "Ir from the precursor alone, with no sink for its carbon": [0, 0, 5.9, 41, 340, 1900], "Ir from the precursor alone, if its residues can form solids, and its carbon graphite, with no barrier": [0, 0, 0.48, 6.0, 40, 360, 2300], "where_the_layer_swings_from_cycle_to_cycle_so_that_the_last_ones'_mean_is_given": "100 °C", "C left in broken ligands by its first dose": [0, 0.75, 5.5, 4.4, 4.0, 3.9], "at_75_°C_where_the_cycles_give_no_growth": {"left_on_each_nm2": {"Ir(CH2CHCH2)*": 4.0, "O*": 3.8}, "most_limiting_step": "The face is still slowly filling with O, of which the doses remove less than they bring."}}, "rev-vdW-DF2, if every adsorbate crowds every other": {"50 °C": "no growth of Ir", "75 to 125 °C": "no growth of Ir, with solid C favoured", "150 to 650 °C": "unlimited growth, with solid C favoured"}}, "one_simulated_cycle": {"about": "Only the largest amounts are given.", "doses": [{"dose": "Ir(CH2CHCH2)(CO)3", "gases_given_off_less_taken_up": {"CO(g)": 26, "CO2(g)": 5.3, "C2H2(g)": 4.0, "CH2CCH2(g)": 2.2, "H2O(g)": 0.13}, "left_after_its_purge": {"CHCHC*": 4.1, "C2*": 0.16, "CH*": 0.051}}, {"dose": "N2O", "gases_given_off_less_taken_up": {"N2O(g)": -36, "N2(g)": 36, "H2O(g)": 3.7, "NO(g)": 0.0083}, "left_after_its_purge": {"C*": 0.26}}]}, "simulated_window_up_to_400_°C": {"RPBE": "none", "rev-vdW-DF2, if every adsorbate crowds every other": "none", "caveat": "Within rev-vdW-DF2's window, a long dose of the precursor by itself favours solid C. It might go on decomposing on that solid, which the model can't show, so a real window may end far lower.", "solids_within_a_cycle": "The model keeps such atoms on top, for another dose to remove, so a real film may be less pure, or that solid.", "self-limited growth, without the window's other conditions": {"RPBE": "100 to 250 °C"}}}